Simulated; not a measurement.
{"formula": "C10H16O2", "space_group": "Cc", "property": "relaxed structure and formation energy", "method": {"name": "r²SCAN+rVV10", "program": "dft", "known_error": "On molecular and organic crystals with hydrogen in our tests, none with a Hubbard U, it put 14 formation energies 0.1 eV per atom below their measured enthalpies, and made volumes 5% too small, on average. Its competing phases and elements may have used any of our builds. Put on one zero, their energies agreed within 0.13 meV per atom in nine of ten, but about one magnetic run in fifty ended in another state."}, "notes": ["The hull is built from a list of measured and predicted phases of these elements, in the same method. Most of those were relaxed by a learned potential and then loosely by DFT, which in a few left the potential's cell as it was.", "The formation energy leaves out zero-point energy, which matters with so much hydrogen.", "The cohesive energy is relative to free atoms, and not to free molecules.", "An organic compound can lie far above the hull and still keep, since its bonds change only over high barriers.", "The groups are judged by their atoms' distances, and leave out bonds to metals.", "A label such as C1 counts that element's sites, in the structure's order.", "The formation energy is relative to graphite, H₂ molecules and O₂ molecules.", "In a crystal of molecules, the gap in r²SCAN+rVV10 was typically 35 to 45% narrower than by G₀W₀ in our tests."], "structure": {"cell": {"a": 16.538, "b": 5.752, "c": 10.783, "beta": 125.23}, "sites": [["C", "4a", 0, 0.005, 0], ["C", "4a", 0.0429, 0.098, 0.9168], ["C", "4a", 0.0528, 0.2179, 0.586], ["C", "4a", 0.1539, 0.1371, 0.0275], ["C", "4a", 0.1637, 0.1779, 0.6963], ["C", "4a", 0.2116, 0.0807, 0.6209], ["C", "4a", 0.2138, 0.2578, 0.5173], ["C", "4a", 0.3185, 0.2878, 0.5645], ["C", "4a", 0.3217, 0.0191, 0.7374], ["C", "4a", 0.3722, 0.0708, 0.6576], ["H", "4a", 0.0093, 0.1373, 0.0808], ["H", "4a", 0.0078, 0.2629, 0.8611], ["H", "4a", 0.0246, 0.2797, 0.6504], ["H", "4a", 0.0277, 0.0244, 0.328], ["H", "4a", 0.0402, 0.3558, 0.5068], ["H", "4a", 0.1674, 0.2721, 0.1092], ["H", "4a", 0.1755, 0.0439, 0.7787], ["H", "4a", 0.1802, 0.4624, 0.8111], ["H", "4a", 0.1859, 0.2029, 0.9696], ["H", "4a", 0.3216, 0.3229, 0.4682], ["H", "4a", 0.3304, 0.1617, 0.2743], ["H", "4a", 0.3529, 0.1302, 0.8373], ["H", "4a", 0.347, 0.4433, 0.6374], ["H", "4a", 0.3599, 0.0722, 0.0813], ["H", "4a", 0.4204, 0.4738, 0.9209], ["H", "4a", 0.452, 0.0964, 0.7363], ["O", "4a", 0.1419, 0.3552, 0.4089], ["O", "4a", 0.2152, 0.3848, 0.7743]], "relaxed_in": "r²SCAN+rVV10", "before_relaxation": {"source": "a measured one from the Crystallography Open Database", "space_group": "Cc", "cell": {"a": 16.729, "b": 5.859, "c": 11.03, "beta": 124.59}, "sites": [["C", "4a", 0, 0.0064, 0], ["C", "4a", 0.0429, 0.0953, 0.9187], ["C", "4a", 0.05, 0.2145, 0.5809], ["C", "4a", 0.1519, 0.1309, 0.0251], ["C", "4a", 0.1589, 0.1798, 0.6876], ["C", "4a", 0.2072, 0.0839, 0.6146], ["C", "4a", 0.211, 0.2592, 0.5143], ["C", "4a", 0.3142, 0.289, 0.5617], ["C", "4a", 0.3157, 0.0262, 0.7289], ["C", "4a", 0.3663, 0.0765, 0.6517], ["H", "4a", 0.0091, 0.1213, 0.0715], ["H", "4a", 0.0121, 0.241, 0.8715], ["H", "4a", 0.0233, 0.2652, 0.6358], ["H", "4a", 0.0305, 0.0157, 0.3434], ["H", "4a", 0.0379, 0.3317, 0.5088], ["H", "4a", 0.1629, 0.2525, 0.0942], ["H", "4a", 0.1697, 0.0703, 0.7629], ["H", "4a", 0.1764, 0.451, 0.7933], ["H", "4a", 0.1776, 0.178, 0.9684], ["H", "4a", 0.3173, 0.2993, 0.4759], ["H", "4a", 0.3234, 0.1348, 0.2573], ["H", "4a", 0.3427, 0.1222, 0.8167], ["H", "4a", 0.3426, 0.4268, 0.6221], ["H", "4a", 0.3581, 0.0505, 0.0877], ["H", "4a", 0.4305, 0.4778, 0.9289], ["H", "4a", 0.4356, 0.1062, 0.7233], ["O", "4a", 0.1412, 0.3533, 0.4083], ["O", "4a", 0.2084, 0.3866, 0.7608]]}}, "values": {"formation_energy_eV_per_atom": -0.261, "energy_above_hull_meV_per_atom": 105, "cohesive_energy_eV_per_atom": 4.55, "band_gap_eV": 3.98, "gap_is_direct": false, "least_direct_gap_eV": 4.02, "density_g_per_cm3": 1.33, "volume_Å3_per_atom": 7.48, "magnetic_order": "none", "covalent_groups_of_non_metals_per_formula_unit": {"C10H16O2": 1}, "dimensions_of_bonding": 0, "is_polar": true, "nearest_neighbours_Å": {"H–O": 0.98, "C–H": 1.09, "C–O": 1.22, "C–C": 1.51}, "neighbours": {"C1, C2, C3, C4, C8, C9 and C10": "2 H at 1.09 to 1.10 Å (106 to 108° apart) and 2 C at 1.51 to 1.54 Å (C–C–C 103 to 114°)", "C5": "1 H at 1.11 Å, 1 O at 1.42 Å and 2 C at 1.52 and 1.53 Å", "C6": "4 C (2 at 1.53 and 2 at 1.54 Å)", "C7": "1 O at 1.22 Å and 2 C at 1.51 and 1.53 Å", "H1, H2, H3, H4, H5, H6, H7, H9, H10, H11, H12, H13, H14, H15 and H16": "1 C at 1.09 to 1.11 Å", "H8": "1 O at 0.98 Å, facing 1 O at 1.84 Å (O–H···O 167°)", "O1": "1 C at 1.22 Å", "O2": "1 H at 0.98 Å and 1 C at 1.42 Å"}, "lowest_mixture_of_other_formulas": [{"formula": "CH4", "space_group": "I-43m", "share_of_atoms": 0.536, "formation_energy_eV_per_atom": -0.258, "structure_is_from": "the Materials Project"}, {"formula": "C", "share_of_atoms": 0.25}, {"formula": "H2O", "space_group": "R-3", "share_of_atoms": 0.214, "formation_energy_eV_per_atom": -1.067, "structure_is_from": "the Materials Project"}], "energy_above_that_mixture_meV_per_atom": 105}, "measured": ["Measured at 173 K: a = 16.729 Å, b = 5.859 Å, c = 11.030 Å and β = 124.59° (Journal of Organic Chemistry, 2004; COD 4021210). The relaxed volume is 5.9% smaller. In the measured cell, the relaxed fractional coordinates put every atom but H within 0.09 Å of its measured place, and every H within 0.20 Å. A measured place of H is often rough, above all where it was found with X-rays, which hardly see H and put it too near the atom that it is bonded to."], "notes_on_the_results": {"notes": ["DFT reaches this structure both by itself and after a learned potential has taken the relaxation's first steps. No distortion of lower symmetry was looked for, except any that an order of spins or orbitals brings, so the crystal may be unstable against one.", "Its volume ends 6% smaller than in the measured structure from which it began. The calculation leaves out thermal and zero-point expansion.", "The strongest bonds, judged by their lengths, form separate C₁₀H₁₆O₂ groups, and the shortest contact between those is H–O at 1.84 Å. Between atoms other than H it is O–O at 2.80 Å.", "Another structure of this formula, in space group C2/c, made of separate C₅H₈O molecules, lies 14 meV per atom above the crystal.", "No moments survive from a start with parallel spins.", "The band gap is indirect, from a point near k = (0, 0.44, 0) to Γ. The least direct gap lies at a point near k = (0, 0.29, 0). Here k is in the reciprocal axes of the conventional cell."]}, "run_times": {"relaxation_and_ground_state": ["The learned potential PET-MAD, first guess at the structure, which DFT may not use (56 atoms): 26 s on 4 vCPUs (Intel Xeon).", "r²SCAN+rVV10 single point, 2 runs (56 atoms, 24 k-points, spin-polarised): 15 to 18 s each on 16 vCPUs (Intel Xeon).", "r²SCAN+rVV10 relaxation, 4 runs (56 atoms): from 24 s (24 k-points, 4 steps) to 39 s (24 k-points, 15 steps) on 16 vCPUs (Intel Xeon), summing to 2.1 min.", "r²SCAN+rVV10 single point with band energies, 3 runs (56 atoms, 30 k-points): from 33 s (bands at 15 k-points) to 64 s (bands at 75 k-points) on 16 vCPUs (Intel Xeon), summing to 2.4 min.", "Together these used 83 vCPU-minutes."]}}